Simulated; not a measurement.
{"formula": "MgNb2Ru5B2", "space_group": "P4/mbm", "property": "relaxed structure and formation energy", "method": {"name": "r²SCAN", "program": "dft", "known_error": "On alloys and other crystals with few anions or none in our tests, it missed measured formation enthalpies by 0.05 eV per atom and volumes by 1.5% on average. Its competing phases and elements may have used any of our builds. Put on one zero, their energies agreed within 0.13 meV per atom in nine of ten, but about one magnetic run in fifty ended in another state."}, "notes": ["A learned potential took the relaxation's first steps, and DFT finished it. No distortion of lower symmetry was looked for, except any that an order of spins or orbitals brings, so the crystal may be unstable against one.", "The hull is built from a list of measured and predicted phases of these elements, in the same method. Most of those were relaxed by a learned potential and then loosely by DFT, which in a few left the potential's cell as it was.", "In our tests the cohesive energies of 22 transition metals missed by 0.4 eV per atom on average, and a compound carries its elements' errors in proportion.", "The states at the Fermi level are averaged over about 0.1 eV.", "A label such as Ru1 counts that element's sites, in the structure's order.", "Our list of phases has no other structure of this formula, so none was compared."], "values": {"formation_energy_eV_per_atom": -0.411, "energy_above_hull_meV_per_atom": 20, "cohesive_energy_eV_per_atom": 6.25, "band_gap_eV": 0.0, "states_at_fermi_level_per_eV_per_atom": 0.54, "unenhanced_sommerfeld_coefficient_mJ_per_K2_per_mol_of_atoms": 1.27, "density_g_per_cm3": 9.42, "volume_Å3_per_atom": 12.99, "magnetic_order": "none", "dimensions_of_bonding": 3, "is_polar": false, "nearest_neighbours_Å": {"Ru–B": 2.15, "Nb–B": 2.59, "Mg–Ru": 2.61}, "neighbours": {"Mg": "8 Ru at 2.61 Å and 2 Mg at 3.03 Å", "Nb": "3 B (1 at 2.59 and 2 at 2.84 Å), 10 Ru (2 at 2.76, 4 at 2.81 and 4 at 2.92 Å) and 2 Nb at 3.03 Å", "Ru1": "4 B at 2.23 Å, 6 Ru (4 at 2.69 and 2 at 3.03 Å) and 4 Nb at 2.76 Å", "Ru2": "2 B at 2.15 Å (89° apart), 2 Mg at 2.61 Å, 6 Ru at 2.69 to 3.03 Å and 4 Nb (2 at 2.81 and 2 at 2.92 Å)", "B": "6 Ru (4 at 2.15 and 2 at 2.23 Å) and 3 Nb (1 at 2.59 and 2 at 2.84 Å)"}, "shortest_distances_of_other_pairs_Å": {"Mg–Nb": 3.41}, "lowest_mixture_of_other_formulas": [{"formula": "Nb3Ru5B2", "space_group": "P4/mbm", "share_of_atoms": 0.667, "formation_energy_eV_per_atom": -0.517, "structure_is_from": "the Materials Project"}, {"formula": "Mg2Ru5B4", "space_group": "Pbam", "share_of_atoms": 0.183, "formation_energy_eV_per_atom": -0.385, "structure_is_from": "the Materials Project"}, {"formula": "Mg3Ru2", "space_group": "P4_132", "share_of_atoms": 0.111, "formation_energy_eV_per_atom": -0.138, "structure_is_from": "the Materials Project"}, {"formula": "Ru", "share_of_atoms": 0.039}], "energy_above_that_mixture_meV_per_atom": 20}, "structure": {"cell": {"a": 9.265, "c": 3.026}, "sites": [["Mg", "2a", 0, 0, 0], ["Nb", "4g", 0.1765, 0.6765, 0], ["Ru", "2c", 0, 0.5, 0.5], ["Ru", "8j", 0.0716, 0.2181, 0.5], ["B", "4g", 0.3745, 0.8745, 0]], "relaxed_in": "r²SCAN", "before_relaxation": {"source": "a calculated one from the Alexandria database", "space_group": "P4/mbm", "cell": {"a": 9.359, "c": 3.035}, "sites": [["Mg", "2a", 0, 0, 0], ["Nb", "4g", 0.1769, 0.6769, 0], ["Ru", "2c", 0, 0.5, 0.5], ["Ru", "8j", 0.0706, 0.2186, 0.5], ["B", "4g", 0.3746, 0.8746, 0]]}}, "notes_on_the_results": {"notes": ["The formation energy is relative to hcp Mg, bcc Nb, hcp Ru and α-rhombohedral B.", "No lower state came from starting with parallel or opposed spins."]}, "run_times": {"relaxation_and_ground_state": ["The learned potential PET-MAD, first guess at the structure, which DFT may not use (20 atoms): 14 s on 4 vCPUs (AMD EPYC).", "r²SCAN single point, 6 runs (20 atoms): from 22 s (144 k-points, light settings) to 52 s (126 k-points, spin-polarised, light settings) on 4 vCPUs (Intel Xeon), summing to 3.5 min.", "r²SCAN single point, 6 runs: from 9 s (20 atoms, 126 k-points, spin-polarised, light settings) to 19 s (40 atoms, 72 k-points, spin-polarised, light settings) on 16 vCPUs, summing to 90 s.", "r²SCAN relaxation, 2 runs (20 atoms): 13 s (144 k-points, 6 steps) and 15 s (352 k-points, 4 steps) on 16 vCPUs.", "r²SCAN single point with band energies (20 atoms, 162 k-points, bands at 114 k-points): 31 s on 16 vCPUs (Intel Xeon).", "Together these used 55 vCPU-minutes."]}}